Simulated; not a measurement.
{"material": "amorphous SiO₂/largely crystalline HfO₂ with an oxide layer of 75% Ge and 25% Al", "family": "dipole layers between amorphous silica and largely crystalline hafnia", "design": {"dopant": "Ge", "codopant": "Al", "share": 25}, "added_cations_1e14_per_cm2": {"Al": 1.81, "Ge": 5.44}, "method": "Learned potentials made this structure. NEP89 quenched the two films, and PET-MAD relaxed them, and then, with every mass set to 25 u, melted the middle of the stack at 5000 K, held it at 3200 K for 4.5 ps, cooled it to 1400 K in 9 ps and then to 100 K, and relaxed it. r²SCAN at 500 eV (PAW, Γ point, dipole correction) then relaxed it for up to 12 steps, towards 0.12 eV/Å. Atoms tagged 0 stayed where the potentials put them, and those tagged 2 moved as one body. The undoped stacks' and crystalline oxides' values were calculated beforehand in the DFT code, with the same PAW files. A threshold shift is the vacuum step of a blank, which is the same stack with a layer of HfO₂, less this stack's.", "check_against_measurements": "This method missed its check: for six elements, differences between mean shifts were 0.32 V off, where 0.25 was allowed and predicting no change gives 0.44. That supports a large change's direction, and not its size. The other quantities are unchecked. Measured with Al alone, in other stacks: +40 mV for each 10¹⁴/cm² (Suarez-Segovia et al., IEEE Electron Device Letters), and +0.12 V for 0.56 nm of its oxide (Zheng et al., IEEE Transactions on Electron Devices, 2022). No measured shift was compared for Ge.", "limits": "There is no silicon channel, gate metal or fixed charge, and the layer was put at the interface by hand. The potentials have no explicit long-range electrostatics. PET-MAD's energies favour large dipoles more than r²SCAN's do, so it probably exaggerates differences between layers. The slab's free faces can set its gap. The melt's height is fixed by an assumed volume for each oxide, which the added thickness mostly repeats.", "note": "This is one small glass. Its step scatters from glass to glass by 0.6 to 1.2 V, depending on the layer, so only the mean of many is a prediction. A state's shares are as the DFT code divides it among the atoms, and another division would give other shares.", "zero_of_the_shifts": "The blank only adds HfO₂ to HfO₂, which should shift nothing, yet its vacuum step lies 0.26 ± 0.05 V from that of the stack with no layer, for an unknown cause. So the zero of these shifts is unsure by about that much, and those from the blank were mostly more negative than the measured ones.", "threshold_shift_of_all_cells_V": {"mean": 0.017, "standard_error": 0.077, "cells": 126, "mean_from_the_stack_with_no_layer": 0.277}, "r2SCAN": {"vacuum_step_hafnia_less_silica_eV": -1.789, "slab_gap_eV": 4.24, "highest_filled_state_shares": {"Si": 0.0, "O": 0.96, "Hf": 0.04, "Ge": 0.0, "Al": 0.0}, "lowest_empty_state_shares": {"Si": 0.01, "O": 0.58, "Hf": 0.23, "Ge": 0.18, "Al": 0.0}, "threshold_shift_V": -0.233, "largest_force_left_eV_per_angstrom": 0.111, "dopants": {"Al": {"effective_coordination_number": 4.9, "oxygen_bond_angstrom": 1.84, "share_of_its_oxygens_on_Si": 0.0, "share_of_its_oxygens_on_Hf": 0.9}, "Ge": {"effective_coordination_number": 4.15, "oxygen_bond_angstrom": 1.776, "share_of_its_oxygens_on_Si": 0.27, "share_of_its_oxygens_on_Hf": 0.64}}, "Si_O_Si_bridges": 43, "oxygens_on_one_Si": 10, "O_O_bonds": 0}, "structure_from_the_learned_potentials": {"cell_angstrom": [10.5, 10.5, 29.0], "elements": "Si O Si O Si O Si Si O O O Si O Si O O O Si O O O O Si O Si O O O O Si O O O O O O Si Si Si Si Si O O O O O Si O O O O O O O O O Si O O O Si Si O O O Si O Si O O Si Si O O Hf Hf O O Hf O Hf O O O O Hf Hf O Hf O Hf O O Hf O O O O O Hf O Hf O O O O Hf O O O O Hf O O Hf O O Hf Hf O O Hf O Hf Hf O Hf O O O Hf O O O Hf O O O O O O Hf Hf O Ge Al O O Ge O O Ge O O O O Ge Al O O O Ge O O Ge O O", "tags": "01010000111111011111110110011001001011101000011110000010000101001101001012122112212112211222111221112121111122121111221112221212122122122212122211111111111111111111111", "positions_angstrom": [[3.743, 9.258, 7.272], [4.96, 4.632, 10.349], [0.996, 9.025, 6.43], [4.382, 2.215, 11.172], [5.669, 6.847, 7.438], [3.729, 0.395, 7.485], [1.188, 6.043, 6.111], [9.689, 3.949, 5.88], [9.96, 9.235, 12.092], [1.729, 8.047, 12.422], [9.127, 4.095, 12.645], [8.721, 1.287, 9.322], [1.277, 7.311, 10.002], [1.472, 4.092, 10.778], [6.398, 7.084, 8.863], [5.948, 7.724, 16.012], [6.261, 3.61, 12.355], [6.0, 5.01, 11.554], [0.222, 4.571, 9.889], [8.798, 10.452, 10.177], [9.293, 10.313, 17.849], [0.776, 2.929, 11.665], [3.985, 4.706, 6.232], [8.359, 6.186, 14.407], [5.066, 2.532, 12.606], [5.349, 4.508, 5.306], [6.988, 3.467, 7.14], [8.908, 2.549, 10.346], [1.375, 0.174, 13.104], [10.188, 5.199, 8.545], [9.614, 4.097, 7.507], [9.361, 1.469, 12.653], [8.946, 6.193, 8.83], [3.477, 3.138, 6.471], [1.957, 5.386, 11.65], [4.702, 2.614, 8.552], [3.714, 3.374, 15.196], [6.266, 10.211, 13.449], [4.205, 3.256, 9.94], [4.295, 1.884, 7.168], [9.634, 2.819, 11.79], [2.595, 9.152, 6.123], [4.532, 5.652, 7.483], [8.241, 4.316, 5.174], [0.747, 9.041, 8.041], [2.621, 3.555, 9.804], [1.138, 6.794, 11.546], [8.071, 8.046, 10.587], [10.044, 6.533, 11.796], [8.18, 1.117, 6.136], [0.695, 7.567, 5.764], [9.844, 1.242, 8.145], [0.072, 10.287, 5.942], [0.232, 5.026, 5.293], [1.566, 9.827, 10.501], [2.716, 5.594, 5.707], [6.854, 4.629, 5.989], [5.634, 1.477, 6.356], [7.288, 1.22, 8.547], [5.18, 9.01, 13.478], [9.772, 1.103, 6.494], [8.544, 9.382, 11.33], [5.046, 8.304, 6.935], [3.22, 8.6, 8.665], [7.334, 5.571, 10.84], [7.717, 6.72, 9.755], [6.85, 6.189, 6.498], [1.713, 8.708, 9.305], [0.929, 5.877, 7.722], [10.278, 2.436, 5.696], [1.062, 9.496, 12.026], [7.044, 1.832, 7.051], [0.958, 9.607, 18.737], [3.115, 2.961, 21.813], [5.81, 4.574, 17.632], [1.866, 6.453, 23.4], [5.969, 4.708, 23.823], [9.958, 2.522, 18.126], [2.73, 9.835, 19.728], [0.719, 4.704, 23.826], [1.866, 2.955, 23.399], [4.324, 8.329, 19.94], [8.364, 2.955, 21.814], [4.883, 4.248, 15.873], [4.699, 2.918, 18.283], [9.778, 8.203, 22.295], [7.116, 2.956, 23.4], [7.54, 4.496, 16.62], [2.976, 2.971, 19.646], [0.722, 8.204, 23.82], [4.528, 8.207, 22.295], [5.643, 9.957, 22.01], [1.829, 4.578, 19.598], [1.706, 6.188, 15.664], [5.64, 1.149, 13.161], [0.721, 1.206, 23.822], [8.363, 6.458, 21.813], [9.626, 1.026, 20.148], [2.252, 2.715, 17.679], [5.688, 7.881, 18.52], [3.162, 4.709, 23.772], [8.518, 6.657, 19.746], [0.392, 6.452, 22.01], [5.438, 6.085, 12.627], [9.509, 8.354, 20.219], [7.198, 6.423, 18.176], [8.155, 9.942, 19.628], [4.61, 6.182, 18.172], [0.394, 2.956, 22.009], [3.112, 9.955, 21.812], [7.031, 8.208, 19.962], [9.779, 4.704, 22.296], [0.554, 6.024, 14.111], [7.177, 1.213, 19.631], [8.651, 6.055, 16.416], [1.785, 1.208, 19.681], [8.413, 1.209, 23.771], [1.865, 9.954, 23.397], [5.06, 7.207, 14.182], [8.606, 8.349, 16.184], [4.412, 1.316, 20.23], [9.779, 1.206, 22.296], [5.97, 1.206, 23.825], [7.114, 6.456, 23.398], [8.669, 2.911, 19.666], [3.163, 8.206, 23.77], [3.025, 6.118, 19.597], [3.163, 1.207, 23.765], [1.837, 7.804, 19.871], [8.41, 4.707, 23.768], [4.528, 4.707, 22.296], [9.321, 4.764, 20.139], [8.414, 8.206, 23.772], [8.363, 9.957, 21.814], [0.596, 3.172, 16.55], [5.642, 2.956, 22.011], [3.113, 6.456, 21.813], [5.971, 8.208, 23.822], [6.874, 3.663, 19.231], [0.39, 9.955, 22.01], [0.999, 0.765, 16.813], [4.531, 1.206, 22.294], [7.117, 9.956, 23.401], [5.642, 6.458, 22.008], [9.565, 5.676, 13.256], [0.249, 0.83, 18.656], [9.684, 10.332, 14.871], [0.735, 8.298, 16.464], [7.03, 9.125, 16.157], [6.657, 9.574, 17.82], [3.295, 6.92, 14.817], [0.01, 0.999, 13.875], [2.034, 6.588, 17.697], [3.552, 10.329, 17.887], [6.84, 10.358, 14.986], [3.577, 1.771, 15.621], [0.849, 7.822, 18.325], [5.764, 2.221, 19.51], [10.386, 5.029, 16.44], [0.3, 2.439, 14.779], [2.309, 4.209, 15.541], [10.022, 9.576, 16.377], [7.418, 9.816, 12.402], [3.977, 3.22, 13.601], [2.769, 1.107, 17.014], [9.801, 6.913, 18.188], [4.314, 4.61, 20.254]]}, "structure_after_r2SCAN": {"cell_angstrom": [10.5, 10.5, 29.0], "elements": "Si O Si O Si O Si Si O O O Si O Si O O O Si O O O O Si O Si O O O O Si O O O O O O Si Si Si Si Si O O O O O Si O O O O O O O O O Si O O O Si Si O O O Si O Si O O Si Si O O Hf Hf O O Hf O Hf O O O O Hf Hf O Hf O Hf O O Hf O O O O O Hf O Hf O O O O Hf O O O O Hf O O Hf O O Hf Hf O O Hf O Hf Hf O Hf O O O Hf O O O Hf O O O O O O Hf Hf O Ge Al O O Ge O O Ge O O O O Ge Al O O O Ge O O Ge O O", "tags": "01010000111111011111110110011001001011101000011110000010000101001101001012122112212112211222111221112121111122121111221112221212122122122212122211111111111111111111111", "positions_angstrom": [[3.743, 9.258, 7.272], [4.905, 4.416, 10.514], [0.996, 9.025, 6.43], [4.456, 1.905, 11.136], [5.669, 6.847, 7.438], [3.729, 0.395, 7.485], [1.188, 6.043, 6.111], [9.689, 3.949, 5.88], [10.063, 9.102, 11.979], [1.804, 7.883, 12.398], [9.146, 3.894, 12.666], [8.718, 1.158, 9.323], [1.244, 7.258, 9.977], [1.459, 3.953, 10.75], [6.398, 7.084, 8.863], [6.265, 7.311, 16.106], [6.435, 3.212, 12.218], [6.127, 4.683, 11.559], [0.237, 4.476, 9.844], [8.737, 10.246, 10.081], [9.721, 9.747, 17.871], [0.792, 2.81, 11.678], [3.985, 4.706, 6.232], [8.513, 5.89, 14.453], [5.217, 2.176, 12.548], [5.349, 4.508, 5.306], [6.988, 3.467, 7.14], [8.938, 2.325, 10.436], [1.503, -0.022, 13.092], [10.188, 5.199, 8.545], [9.614, 4.097, 7.507], [9.466, 1.256, 12.752], [8.946, 6.193, 8.83], [3.477, 3.138, 6.471], [2.003, 5.26, 11.563], [4.702, 2.614, 8.552], [3.969, 2.9, 15.182], [6.431, 9.903, 13.542], [4.196, 3.052, 10.007], [4.295, 1.884, 7.168], [9.676, 2.6, 11.862], [2.595, 9.152, 6.123], [4.532, 5.652, 7.483], [8.241, 4.316, 5.174], [0.747, 9.041, 8.041], [2.614, 3.317, 9.855], [1.182, 6.664, 11.5], [8.052, 7.838, 10.706], [10.117, 6.369, 11.862], [8.18, 1.117, 6.136], [0.695, 7.567, 5.764], [9.844, 1.242, 8.145], [0.072, 10.287, 5.942], [0.232, 5.026, 5.293], [1.662, 9.75, 10.497], [2.716, 5.594, 5.707], [6.854, 4.629, 5.989], [5.634, 1.477, 6.356], [7.288, 1.22, 8.547], [5.42, 8.636, 13.587], [9.772, 1.103, 6.494], [8.604, 9.216, 11.302], [5.046, 8.304, 6.935], [3.22, 8.6, 8.665], [7.328, 5.325, 10.692], [7.683, 6.602, 9.754], [6.85, 6.189, 6.498], [1.717, 8.655, 9.288], [0.929, 5.877, 7.722], [10.278, 2.436, 5.696], [1.165, 9.339, 11.993], [7.044, 1.832, 7.051], [1.404, 9.018, 18.728], [3.57, 2.303, 21.794], [6.189, 3.952, 17.612], [2.322, 5.795, 23.38], [6.425, 4.05, 23.804], [10.383, 1.922, 18.164], [3.191, 9.244, 19.692], [1.175, 4.046, 23.806], [2.322, 2.298, 23.38], [4.773, 7.723, 19.902], [8.82, 2.297, 21.794], [5.166, 3.675, 15.915], [5.096, 2.239, 18.233], [10.233, 7.545, 22.276], [7.572, 2.298, 23.38], [7.847, 3.97, 16.493], [3.419, 2.344, 19.61], [1.177, 7.546, 23.8], [4.984, 7.55, 22.276], [6.099, 9.299, 21.99], [2.278, 3.965, 19.537], [1.964, 5.745, 15.636], [5.736, 0.804, 13.199], [1.177, 0.548, 23.803], [8.819, 5.801, 21.793], [10.074, 0.382, 20.148], [2.629, 2.092, 17.664], [6.129, 7.284, 18.483], [3.618, 4.051, 23.752], [8.948, 6.014, 19.728], [0.848, 5.794, 21.99], [5.74, 5.695, 12.756], [9.968, 7.7, 20.214], [7.601, 5.78, 18.166], [8.605, 9.293, 19.631], [5.023, 5.587, 18.156], [0.85, 2.298, 21.99], [3.568, 9.297, 21.792], [7.484, 7.555, 19.937], [10.234, 4.046, 22.277], [0.72, 5.636, 14.139], [7.616, 0.55, 19.708], [8.948, 5.552, 16.407], [2.218, 0.597, 19.676], [8.869, 0.551, 23.752], [2.32, 9.296, 23.377], [5.357, 6.826, 14.277], [8.93, 7.911, 16.178], [4.85, 0.634, 20.19], [10.234, 0.548, 22.276], [6.426, 0.548, 23.805], [7.57, 5.799, 23.379], [9.07, 2.252, 19.676], [3.619, 7.548, 23.75], [3.452, 5.517, 19.564], [3.618, 0.55, 23.745], [2.275, 7.2, 19.862], [8.866, 4.049, 23.748], [4.984, 4.049, 22.277], [9.724, 4.114, 20.115], [8.869, 7.548, 23.752], [8.818, 9.299, 21.794], [0.946, 2.717, 16.621], [6.098, 2.298, 21.991], [3.569, 5.798, 21.793], [6.427, 7.551, 23.803], [7.301, 2.941, 19.106], [0.846, 9.297, 21.99], [1.352, 0.144, 16.761], [4.986, 0.548, 22.274], [7.572, 9.298, 23.381], [6.098, 5.8, 21.989], [9.71, 5.427, 13.279], [0.679, 0.231, 18.65], [9.928, 9.887, 14.873], [1.065, 7.746, 16.421], [7.375, 8.722, 16.185], [7.061, 9.058, 17.889], [3.579, 6.467, 14.826], [0.12, 0.679, 13.922], [2.398, 6.03, 17.667], [3.933, 9.766, 17.8], [7.045, 10.002, 15.078], [3.816, 1.274, 15.503], [1.236, 7.256, 18.331], [6.192, 1.486, 19.383], [10.684, 4.534, 16.46], [0.467, 2.047, 14.891], [2.59, 3.748, 15.573], [10.411, 9.091, 16.34], [7.582, 9.642, 12.467], [4.186, 2.904, 13.576], [3.118, 0.52, 16.917], [10.167, 6.382, 18.16], [4.762, 3.977, 20.209]]}, "run_times": ["melt and quench of 2 cells with the learned potential PET-MAD, 64 runs (167 atoms): 1,915 to 5,042 s each on 4 vCPUs (AMD EPYC, Intel Xeon).", "r²SCAN relaxation, 128 runs (167 atoms): 102 to 1,306 s each on 16 vCPUs (AMD EPYC, Intel Xeon).", "HSE06 single point, 4 runs (167 atoms): 376 to 426 s each on 16 vCPUs (AMD EPYC)."]}